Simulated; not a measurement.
{"formula": "BaSrV4N8", "space_group": "P-31m", "property": "band gap under pressure", "method": {"name": "r²SCAN, from cells of slightly less and more volume with the shape and atoms relaxed, at 0 K", "program": "dft", "known_error": "In our tests of r²SCAN on nine mostly stiff crystals without moments, the gap's dE/d ln V was on average 1.0 eV from the measured one and its dE/dP 7 meV per GPa, though a soft crystal's error per GPa can be many times that."}, "notes": ["The remaining notes are on the crystal's structure and ground state.", "The gap in r²SCAN is typically 20 to 30% too narrow, by our tests."], "structure": {"cell": {"a": 5.441, "c": 8.06}, "sites": [["Ba", "1a", 0, 0, 0], ["Sr", "1b", 0, 0, 0.5], ["V", "4h", "1/3", "2/3", 0.2211], ["N", "2c", "1/3", "2/3", 0], ["N", "6k", 0.3668, 0, 0.2833]], "relaxed_in": "r²SCAN", "starting_structure": "a calculated one, made by putting other elements into a structure from the Materials Project or the Crystallography Open Database and relaxing it with the learned potential PET-OMat"}, "values": {"gap_slope_with_pressure_meV_per_GPa": 13.0, "gap_slope_with_log_volume_eV": -1.2, "least_direct_gap_slope_with_log_volume_eV": -1.13, "hydrostatic_bulk_modulus_GPa": 92.5}, "ground_state": {"method": "r²SCAN", "program": "dft", "energy_above_hull_meV_per_atom": 0, "band_gap_eV": 1.6, "magnetic_order": "none"}, "notes_on_the_results": {"notes": ["With 2% less and more volume (steps of 0.02 in ln V), and the shape and atoms relaxed, the pressure changes by +1.96 and −1.74 GPa, which is a bulk modulus of 92.5 GPa. Each 1% of volume changes a by 0.24% and c by 0.53%.", "The r²SCAN gap changes by +24 meV when squeezed and by −24 meV when stretched, so dE/d ln V is −1.20 eV and dE/dP is 13.0 meV per GPa.", "The least direct gap changes by +22 meV when squeezed and by −23 meV when stretched, so its dE/d ln V is −1.13 eV and its dE/dP is 12.2 meV per GPa."]}, "run_times": {"this_property": ["r²SCAN relaxation in a fixed cell, 5 runs (14 atoms, 245 k-points): from 8 s (2 steps) to 12 s (4 steps) on 16 vCPUs (AMD EPYC), summing to 49 s.", "r²SCAN single point with band energies, 3 runs (14 atoms, 48 k-points, bands at 36 k-points): 6 to 11 s each on 4 vCPUs (AMD EPYC), summing to 23 s.", "Together these used 15 vCPU-minutes."]}}